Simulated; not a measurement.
{"material": "amorphous SiO₂/largely crystalline HfO₂ with an oxide layer of 50% Mg and 50% Ti", "family": "dipole layers between amorphous silica and largely crystalline hafnia", "design": {"dopant": "Mg", "codopant": "Ti", "share": 50}, "added_cations_1e14_per_cm2": {"Mg": 3.63, "Ti": 3.63}, "method": "Learned potentials made this structure. NEP89 quenched the two films, and PET-MAD relaxed them, and then, with every mass set to 25 u, melted the middle of the stack at 5000 K, held it at 3200 K for 4.5 ps, cooled it to 1400 K in 9 ps and then to 100 K, and relaxed it. r²SCAN at 500 eV (PAW, Γ point, dipole correction) then relaxed it for up to 12 steps, towards 0.12 eV/Å. Atoms tagged 0 stayed where the potentials put them, and those tagged 2 moved as one body. The undoped stacks' and crystalline oxides' values were calculated beforehand in the DFT code, with the same PAW files. A threshold shift is the vacuum step of a blank, which is the same stack with a layer of HfO₂, less this stack's.", "check_against_measurements": "This method missed its check: for six elements, differences between mean shifts were 0.32 V off, where 0.25 was allowed and predicting no change gives 0.44. That supports a large change's direction, and not its size. The other quantities are unchecked. Measured with Ti alone, in other stacks: about +0.25 V for 1 nm of its oxide (Maeng et al., Applied Physics Letters 96, 082905, 2010).", "limits": "There is no silicon channel, gate metal or fixed charge, and the layer was put at the interface by hand. The potentials have no explicit long-range electrostatics. PET-MAD's energies favour large dipoles more than r²SCAN's do, so it probably exaggerates differences between layers. The slab's free faces can set its gap. The melt's height is fixed by an assumed volume for each oxide, which the added thickness mostly repeats.", "note": "This is one small glass. Its step scatters from glass to glass by 0.6 to 1.2 V, depending on the layer, so only the mean of many is a prediction. A state's shares are as the DFT code divides it among the atoms, and another division would give other shares.", "zero_of_the_shifts": "The blank only adds HfO₂ to HfO₂, which should shift nothing, yet its vacuum step lies 0.26 ± 0.05 V from that of the stack with no layer, for an unknown cause. So the zero of these shifts is unsure by about that much, and those from the blank were mostly more negative than the measured ones. This layer's mean shift is negative from the blank and positive from the stack with no layer, so the calculation doesn't show which way it moves a threshold.", "threshold_shift_of_all_cells_V": {"mean": -0.203, "standard_error": 0.084, "cells": 128, "mean_from_the_stack_with_no_layer": 0.062}, "r2SCAN": {"vacuum_step_hafnia_less_silica_eV": -1.022, "slab_gap_eV": 2.968, "highest_filled_state_shares": {"Si": 0.03, "O": 0.94, "Hf": 0.02, "Mg": 0.01, "Ti": 0.01}, "lowest_empty_state_shares": {"Si": 0.0, "O": 0.18, "Hf": 0.03, "Mg": 0.0, "Ti": 0.79}, "threshold_shift_V": -0.457, "largest_force_left_eV_per_angstrom": 0.057, "dopants": {"Mg": {"effective_coordination_number": 4.03, "oxygen_bond_angstrom": 2.045, "share_of_its_oxygens_on_Si": 0.5, "share_of_its_oxygens_on_Hf": 0.62}, "Ti": {"effective_coordination_number": 4.0, "oxygen_bond_angstrom": 1.864, "share_of_its_oxygens_on_Si": 0.31, "share_of_its_oxygens_on_Hf": 0.62}}, "Si_O_Si_bridges": 39, "oxygens_on_one_Si": 18, "O_O_bonds": 0}, "structure_from_the_learned_potentials": {"cell_angstrom": [10.5, 10.5, 28.0], "elements": "Si O Si O O O O O O Si O O Si O O O Si O O O Si O O O Si O O O O O Si O Si Si Si Si Si Si O O O O O Si Si O O O Si O O Si O Si Si O O Si O Si O O O O Si O O O O O Si O O Hf O O O O O O O O Hf Hf O Hf O O Hf O O O O O O O O O Hf Hf Hf Hf Hf Hf Hf O Hf O O O O O Hf Hf Hf Hf O O O Hf O O O Hf O O O Hf O O O O O Hf Hf O O O O Hf O Hf O O O Mg O O O O Ti O O O Ti Ti Mg O O O O Mg Ti Mg", "tags": "00101001100001000111111100000101000011100011011011010110011001000110111021122122111211212121211222121211122111121121221122221122221212211212122111111111111111111111", "positions_angstrom": [[4.132, 8.754, 5.712], [2.688, 8.373, 5.011], [9.612, 1.546, 14.57], [7.721, 10.191, 6.074], [4.069, 10.044, 13.452], [3.812, 10.216, 6.32], [1.936, 1.716, 5.831], [1.774, 2.053, 10.604], [3.259, 7.987, 12.329], [5.612, 3.394, 6.424], [0.353, 2.418, 7.921], [10.269, 0.332, 6.427], [8.254, 7.881, 8.248], [9.198, 2.781, 10.112], [8.756, 3.938, 7.683], [3.432, 5.638, 8.131], [9.342, 2.672, 8.514], [3.515, 0.476, 10.671], [1.28, 4.832, 12.099], [6.588, 2.287, 10.299], [4.299, 7.798, 11.082], [6.209, 4.801, 10.101], [8.129, 3.43, 12.326], [1.428, 6.256, 9.787], [0.407, 1.832, 6.382], [3.043, 1.366, 8.1], [9.001, 9.326, 8.231], [4.945, 4.82, 6.001], [0.233, 7.231, 5.332], [0.781, 7.538, 12.107], [9.237, 6.753, 5.771], [3.479, 7.853, 9.653], [8.638, 3.799, 6.056], [2.546, 6.866, 8.756], [3.883, 5.871, 6.576], [1.753, 7.31, 5.858], [0.802, 6.186, 11.283], [5.916, 5.377, 11.59], [4.08, 3.049, 10.023], [9.83, 2.774, 5.555], [2.514, 5.866, 5.68], [5.71, 3.415, 8.029], [1.348, 10.411, 12.378], [2.373, 0.993, 11.809], [7.04, 8.724, 5.854], [5.516, 4.228, 12.648], [8.12, 2.235, 14.757], [8.46, 1.379, 8.036], [5.652, 3.382, 9.608], [8.067, 0.763, 11.658], [4.424, 7.41, 6.6], [8.454, 6.986, 11.301], [5.634, 8.903, 5.05], [4.084, 6.622, 15.843], [7.998, 2.237, 11.135], [9.16, 6.843, 7.394], [8.917, 5.226, 5.343], [3.106, 1.726, 9.68], [8.073, 7.402, 9.768], [3.354, 1.25, 6.532], [6.888, 8.104, 7.376], [9.646, 5.826, 11.205], [7.098, 3.296, 5.759], [4.581, 2.198, 6.02], [8.854, 0.055, 7.186], [10.39, 2.694, 13.617], [1.912, 8.762, 14.569], [1.863, 7.658, 7.478], [7.195, 6.264, 12.024], [5.389, 6.622, 16.873], [3.364, 8.652, 13.773], [8.114, 7.74, 5.108], [9.097, 1.542, 22.935], [3.659, 10.266, 18.811], [7.942, 5.189, 19.266], [6.288, 1.54, 22.985], [9.098, 5.045, 22.933], [10.26, 8.807, 18.041], [1.358, 3.291, 21.174], [3.853, 8.541, 22.936], [2.96, 7.159, 16.969], [0.284, 3.495, 17.424], [0.132, 9.044, 13.281], [10.392, 10.289, 22.562], [5.384, 2.677, 14.638], [4.18, 3.185, 18.876], [3.848, 1.547, 22.931], [5.037, 1.308, 18.703], [7.725, 1.542, 21.462], [8.107, 8.411, 19.372], [3.889, 6.79, 20.976], [4.361, 7.867, 14.832], [9.103, 8.543, 22.936], [2.708, 3.573, 17.547], [3.639, 5.287, 15.147], [3.845, 5.045, 22.937], [6.287, 5.04, 22.986], [3.882, 3.298, 20.976], [6.755, 4.923, 17.528], [5.142, 6.791, 22.562], [6.259, 8.986, 16.607], [2.476, 5.043, 21.46], [9.323, 3.126, 18.854], [9.357, 6.794, 18.836], [4.096, 6.902, 18.835], [6.608, 3.292, 21.173], [10.394, 6.792, 22.558], [7.585, 10.272, 17.341], [2.776, 8.456, 19.4], [7.927, 1.524, 19.373], [5.08, 8.771, 18.304], [9.134, 3.29, 20.979], [1.167, 8.366, 16.663], [1.406, 1.727, 17.252], [7.724, 5.042, 21.462], [4.211, 1.102, 14.6], [9.137, 10.29, 20.978], [1.038, 5.042, 22.983], [8.339, 6.421, 17.076], [8.981, 10.24, 18.822], [1.037, 1.54, 22.989], [6.294, 8.543, 22.988], [6.611, 10.291, 21.17], [5.137, 3.292, 22.56], [5.406, 3.367, 17.226], [0.014, 1.313, 15.895], [6.613, 6.793, 21.175], [5.145, 10.29, 22.56], [1.361, 10.292, 21.174], [3.887, 10.288, 20.979], [5.27, 10.499, 15.939], [9.137, 6.793, 20.976], [0.556, 6.519, 17.456], [2.48, 8.543, 21.462], [2.474, 1.542, 21.463], [2.599, 1.576, 19.254], [5.212, 5.134, 18.985], [1.364, 6.793, 21.168], [10.357, 1.286, 18.647], [10.388, 3.29, 22.562], [10.116, 7.921, 15.181], [7.729, 8.542, 21.463], [1.044, 8.54, 22.985], [2.177, 10.13, 17.32], [10.462, 4.988, 19.359], [3.346, 3.907, 12.206], [2.871, 1.857, 15.752], [8.771, 8.333, 12.161], [4.523, 6.167, 11.361], [9.535, 0.066, 13.921], [9.922, 4.232, 12.808], [7.331, 7.977, 15.151], [2.664, 5.334, 19.318], [5.642, 8.628, 11.172], [8.603, 6.756, 15.268], [6.924, 3.535, 14.122], [6.684, 1.651, 17.624], [3.115, 2.016, 12.875], [9.385, 5.394, 14.001], [7.065, 4.897, 15.277], [7.932, 3.271, 17.481], [3.928, 3.593, 15.922], [1.272, 4.946, 18.096], [7.199, 9.592, 11.724]]}, "structure_after_r2SCAN": {"cell_angstrom": [10.5, 10.5, 28.0], "elements": "Si O Si O O O O O O Si O O Si O O O Si O O O Si O O O Si O O O O O Si O Si Si Si Si Si Si O O O O O Si Si O O O Si O O Si O Si Si O O Si O Si O O O O Si O O O O O Si O O Hf O O O O O O O O Hf Hf O Hf O O Hf O O O O O O O O O Hf Hf Hf Hf Hf Hf Hf O Hf O O O O O Hf Hf Hf Hf O O O Hf O O O Hf O O O Hf O O O O O Hf Hf O O O O Hf O Hf O O O Mg O O O O Ti O O O Ti Ti Mg O O O O Mg Ti Mg", "tags": "00101001100001000111111100000101000011100011011011010110011001000110111021122122111211212121211222121211122111121121221122221122221212211212122111111111111111111111", "positions_angstrom": [[4.132, 8.754, 5.712], [2.688, 8.373, 5.011], [9.446, 1.52, 14.401], [7.721, 10.191, 6.074], [3.87, 10.152, 13.256], [3.812, 10.216, 6.32], [1.936, 1.716, 5.831], [1.686, 2.109, 10.507], [3.147, 8.037, 12.192], [5.612, 3.394, 6.424], [0.353, 2.418, 7.921], [10.269, 0.332, 6.427], [8.254, 7.881, 8.248], [9.173, 2.798, 10.106], [8.756, 3.938, 7.683], [3.432, 5.638, 8.131], [9.342, 2.672, 8.514], [3.436, 0.54, 10.658], [1.225, 4.849, 12.043], [6.522, 2.325, 10.278], [4.264, 7.859, 11.021], [6.159, 4.862, 10.033], [8.028, 3.475, 12.238], [1.419, 6.248, 9.754], [0.407, 1.832, 6.382], [3.043, 1.366, 8.1], [9.001, 9.326, 8.231], [4.945, 4.82, 6.001], [0.233, 7.231, 5.332], [0.697, 7.563, 12.007], [9.237, 6.753, 5.771], [3.48, 7.897, 9.582], [8.638, 3.799, 6.056], [2.546, 6.866, 8.756], [3.883, 5.871, 6.576], [1.753, 7.31, 5.858], [0.747, 6.195, 11.225], [5.854, 5.422, 11.52], [4.021, 3.11, 9.995], [9.83, 2.774, 5.555], [2.514, 5.866, 5.68], [5.71, 3.415, 8.029], [1.2, 10.49, 12.268], [2.249, 1.066, 11.74], [7.04, 8.724, 5.854], [5.417, 4.239, 12.518], [7.976, 2.235, 14.601], [8.46, 1.379, 8.036], [5.596, 3.427, 9.595], [8.002, 0.78, 11.584], [4.424, 7.41, 6.6], [8.4, 6.965, 11.256], [5.634, 8.903, 5.05], [3.957, 6.686, 15.579], [7.938, 2.26, 11.083], [9.16, 6.843, 7.394], [8.917, 5.226, 5.343], [3.057, 1.779, 9.655], [8.014, 7.389, 9.743], [3.354, 1.25, 6.532], [6.888, 8.104, 7.376], [9.596, 5.819, 11.126], [7.098, 3.296, 5.759], [4.581, 2.198, 6.02], [8.854, 0.055, 7.186], [10.266, 2.645, 13.459], [1.784, 8.814, 14.41], [1.863, 7.658, 7.478], [7.149, 6.256, 12.0], [5.251, 6.681, 16.61], [3.225, 8.746, 13.61], [8.114, 7.74, 5.108], [8.877, 1.621, 22.639], [3.501, 10.332, 18.526], [7.743, 5.277, 18.986], [6.068, 1.619, 22.689], [8.878, 5.124, 22.637], [10.093, 8.863, 17.831], [1.138, 3.37, 20.878], [3.634, 8.62, 22.64], [2.804, 7.164, 16.693], [0.102, 3.552, 17.146], [0.01, 9.08, 13.142], [10.172, 10.368, 22.266], [5.278, 2.717, 14.475], [3.992, 3.264, 18.599], [3.628, 1.626, 22.635], [4.853, 1.389, 18.425], [7.506, 1.621, 21.166], [7.889, 8.492, 19.073], [3.67, 6.869, 20.68], [4.257, 7.988, 14.647], [8.884, 8.622, 22.64], [2.531, 3.691, 17.27], [3.566, 5.368, 14.811], [3.626, 5.124, 22.641], [6.067, 5.119, 22.69], [3.663, 3.377, 20.68], [6.579, 5.003, 17.278], [4.922, 6.87, 22.266], [6.113, 9.02, 16.372], [2.257, 5.122, 21.164], [9.133, 3.195, 18.573], [9.174, 6.898, 18.571], [3.91, 6.964, 18.573], [6.388, 3.371, 20.877], [10.175, 6.87, 22.262], [7.43, 10.334, 17.046], [2.571, 8.518, 19.092], [7.725, 1.597, 19.074], [4.904, 8.821, 18.048], [8.914, 3.369, 20.683], [1.025, 8.422, 16.469], [1.244, 1.795, 17.035], [7.505, 5.121, 21.166], [4.075, 1.174, 14.436], [8.917, 10.369, 20.682], [0.819, 5.121, 22.687], [8.142, 6.552, 16.826], [8.801, 10.32, 18.542], [0.818, 1.619, 22.693], [6.075, 8.622, 22.692], [6.392, 10.37, 20.874], [4.918, 3.371, 22.264], [5.23, 3.457, 16.972], [-0.146, 1.28, 15.713], [6.393, 6.872, 20.879], [4.925, 10.369, 22.264], [1.142, 10.371, 20.878], [3.668, 10.367, 20.683], [5.104, 10.535, 15.749], [8.918, 6.872, 20.68], [0.365, 6.59, 17.202], [2.261, 8.622, 21.166], [2.254, 1.621, 21.167], [2.411, 1.655, 18.958], [5.014, 5.202, 18.731], [1.144, 6.872, 20.872], [10.177, 1.366, 18.416], [10.168, 3.369, 22.266], [9.972, 7.974, 14.988], [7.51, 8.621, 21.167], [0.825, 8.619, 22.689], [2.013, 10.19, 17.07], [10.256, 5.054, 19.081], [3.265, 4.004, 12.144], [2.739, 1.912, 15.583], [8.7, 8.315, 12.108], [4.482, 6.235, 11.312], [9.323, 0.039, 13.77], [9.866, 4.221, 12.705], [7.18, 8.051, 14.867], [2.456, 5.414, 19.045], [5.604, 8.679, 11.163], [8.446, 6.83, 15.031], [6.818, 3.569, 13.959], [6.505, 1.72, 17.332], [2.96, 2.124, 12.79], [9.347, 5.39, 13.883], [6.949, 4.979, 15.052], [7.756, 3.356, 17.202], [3.76, 3.688, 15.667], [1.072, 5.013, 17.83], [7.164, 9.604, 11.764]]}, "run_times": ["melt and quench of 2 cells with the learned potential PET-MAD, 64 runs (164 atoms): 3,174 to 5,339 s each on 4 vCPUs (AMD EPYC, Intel Xeon).", "r²SCAN relaxation, 128 runs (164 atoms): 105 to 850 s each on 16 vCPUs (AMD EPYC, Intel Xeon).", "HSE06 single point, 4 runs (164 atoms): 424 to 1,184 s each on 16 vCPUs (AMD EPYC, Intel Xeon)."]}